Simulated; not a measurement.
{"formula": "SrNb2O6", "space_group": "C2/m", "property": "band gap under pressure", "method": {"name": "r²SCAN, from cells of slightly less and more volume with the shape and atoms relaxed, at 0 K", "program": "dft", "known_error": "In our tests of r²SCAN on nine mostly stiff crystals without moments, the gap's dE/d ln V was on average 1.0 eV from the measured one and its dE/dP 7 meV per GPa, though a soft crystal's error per GPa can be many times that."}, "notes": ["The remaining notes are on the crystal's structure and ground state.", "In a wide-gap oxide of Ti, V, Nb, Ta, Mo or W, the gap in r²SCAN is typically 0 to 15% below the measured edge of absorption, by our tests."], "caution": "Some of these results are doubtful; see the notes after them.", "values": {"gap_slope_with_pressure_meV_per_GPa": -1.4, "gap_slope_with_log_volume_eV": 0.13, "least_direct_gap_slope_with_log_volume_eV": 0.13, "hydrostatic_bulk_modulus_GPa": 92.9}, "structure": {"cell": {"a": 9.989, "b": 3.868, "c": 7.539, "beta": 114.58}, "sites": [["Sr", "2a", 0, 0, 0], ["Nb", "4i", 0.1776, 0, 0.6214], ["O", "4i", 0.0153, 0, 0.6775], ["O", "4i", 0.3, 0, 0.4342], ["O", "4i", 0.3266, 0, 0.8626]], "relaxed_in": "r²SCAN", "starting_structure": "a calculated one from the Alexandria database"}, "ground_state": {"method": "r²SCAN", "program": "dft", "energy_above_hull_meV_per_atom": 23, "band_gap_eV": 4.12, "magnetic_order": "none"}, "notes_on_the_results": {"notes": ["With 2% less and more volume (steps of 0.02 in ln V), and the shape and atoms relaxed, the pressure changes by +1.94 and −1.78 GPa, which is a bulk modulus of 92.9 GPa. Each 1% of volume changes a by 0.37%, b by 0.18% and c by 0.50%, and the angles too.", "The r²SCAN gap changes by −6 meV when squeezed and by −1 meV when stretched, so dE/d ln V is 0.13 eV and dE/dP is −1.4 meV per GPa. The two sides differ, so that slope is rough.", "The gap stays direct, so the least direct gap has nearly the same slope.", "A slope of under 1 eV in the volume is within the method's error, so even its sign is unsure.", "The remaining notes are on the crystal's structure and ground state.", "The crystal lies 23 meV per atom above another structure of this formula, a measured one (COD 1530911) in space group P2_1/c."]}, "run_times": {"this_property": ["r²SCAN relaxation in a fixed cell, 7 runs (9 atoms, 288 k-points): from 9 s (3 steps) to 16 s (5 steps) on 16 vCPUs (AMD EPYC), summing to 92 s.", "r²SCAN single point with band energies, 3 runs (9 atoms, 72 k-points): from 8 s (bands at 63 k-points) to 10 s (bands at 65 k-points) on 4 vCPUs (AMD EPYC), summing to 26 s.", "Together these used 26 vCPU-minutes."]}}